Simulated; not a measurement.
{"material": "amorphous Hf₀.₉Al₀.₁O₁.₁₉N₀.₅₁ on 4H-SiC", "family": "amorphous insulators on GaN and silicon carbide", "design": {"channel": "4H-SiC", "host": "Hf", "guest": "Al", "share": 0.1, "nitrogen": 0.3}, "what": "one periodic stack of amorphous Hf₀.₉Al₀.₁O₁.₁₉N₀.₅₁ and 4H-SiC(0001), with two interfaces", "formula": "Al4Hf33C120H24N22O51Si120", "method": "Quenched from the melt with the learned potential PET-MAD, and partly relaxed in r²SCAN with the channel's inner planes held. The barriers use this stack's line-up, HSE06 edges for the channel, and dielectric-dependent PBE0 edges for the vibrating glass. The channel is two mirrored halves, whose backs are capped with hydrogen and face each other across a gap.", "check_against_measurements": {"summary": "Barriers for holes were compared with 18 photoemission values from three groups, mostly of simple oxides on GaN. A change of insulator within one group's values was 0.63 eV off, against 1.03 eV for predicting no change, but among the metal oxides alone it was hardly better than predicting no change. Barriers for electrons failed the same check (1.6 eV off, no better than no change), and oxynitrides, the interface's own dipole and the other properties are unchecked.", "properties": {"barrier for holes": {"bar": "missed, with an error in a change of 0.63 eV, where 0.5 was allowed and predicting no change gives 1.03", "least_change_taken_as_resolved": "0.65 eV"}}, "failed": {"barrier for electrons": "an error in a change of 1.63 eV, against a bar of 0.50 and 1.60 for predicting no change"}}, "known_limit": "Against 12 measured cases on GaN and SiC, ten of this method's conduction edges were within about 0.8 eV, as often high as low. MgO's was about 3 eV too low, and that of an oxide of Al and Ti 1.5 eV too high. So a change in the barrier for electrons between insulators was no better than predicting none.", "caveats": ["By our own rule, a cell is partly crystallised if its cations' strongest Bragg peak is over half a perfect crystal's. Glassy ones have 0.15 to 0.4 of it, and some lie between.", "The hybrid's gaps of these glasses can miss those of real films by about 2 eV either way. Silica's is 9.9 eV against a measured 8.9 (Afanas'ev and Stesmans, 2000), and MgO's barriers on GaN are 2.3 eV for holes and 0.1 for electrons, against a measured 1.2 and 2.8 (Supardan and colleagues, 2019)."], "against_photoemission": "This very pair wasn't compared. In the check's HfO₂ on 4H-SiC, the insulator's conduction edge over the channel's valence edge is 0.23 eV above one group's measured value, and the barrier for holes is 0.57 eV above one group's measured value. Nitrogen moves the valence edge, and this design may miss by another amount.", "quench_ps": 13.8, "partly_crystallised": false, "strongest_bragg_peak_of_the_cations": 0.312, "barriers_ev": {"electrons": 0.281, "holes": 0.962}, "r2scan_gap_at_one_k_point_ev": 2.039, "largest_force_left_ev_angstrom": 0.072, "structure_from_learned_potential": {"lattice_angstrom": [[9.228, 5.328, 0.0], [-9.228, 5.328, 0.0], [0.0, 0.0, 43.588]], "sites_fractional": [["Si", 0.0019, 0.5023, 0.6285], ["Si", 0.1705, 0.8392, 0.6283], ["Si", 0.0033, 0.003, 0.6274], ["Si", 0.171, 0.3366, 0.6295], ["Si", 0.337, 0.6701, 0.6288], ["Si", 0.3342, 0.1686, 0.6301], ["Si", 0.503, 0.504, 0.6288], ["Si", 0.6689, 0.8348, 0.6286], ["Si", 0.5033, 0.0027, 0.6285], ["Si", 0.6681, 0.3337, 0.6285], ["Si", 0.8369, 0.668, 0.6291], ["Si", 0.8381, 0.1717, 0.6292], ["C", 0.1686, 0.6702, 0.615], ["C", 0.337, 0.0038, 0.6146], ["C", 0.1697, 0.169, 0.6142], ["C", 0.3359, 0.5032, 0.6144], ["C", 0.5031, 0.8367, 0.6143], ["C", 0.5012, 0.3344, 0.6151], ["C", 0.67, 0.6686, 0.6144], ["C", 0.836, 0.003, 0.6147], ["C", 0.6692, 0.168, 0.6145], ["C", 0.8343, 0.5002, 0.6144], ["C", 0.003, 0.836, 0.6139], ["C", 0.0044, 0.3374, 0.6144], ["Si", 0.1668, 0.6671, 0.5712], ["Si", 0.3338, 0.0008, 0.571], ["Si", 0.1674, 0.1671, 0.571], ["Si", 0.3336, 0.5005, 0.5712], ["Si", 0.5006, 0.8339, 0.571], ["Si", 0.4999, 0.3333, 0.5713], ["Si", 0.6671, 0.6668, 0.5711], ["Si", 0.8338, 0.0006, 0.5711], ["Si", 0.667, 0.1668, 0.571], ["Si", 0.8332, 0.4997, 0.571], ["Si", 0.0004, 0.8338, 0.5708], ["Si", 0.0008, 0.3341, 0.5711], ["C", 0.1667, 0.5, 0.5566], ["C", 0.3333, 0.8333, 0.5566], ["C", 0.1667, 1.0, 0.5566], ["C", 0.3333, 0.3333, 0.5566], ["C", 0.5, 0.6667, 0.5566], ["C", 0.5, 0.1667, 0.5566], ["C", 0.6667, 0.5, 0.5566], ["C", 0.8333, 0.8333, 0.5566], ["C", 0.6667, 1.0, 0.5566], ["C", 0.8333, 0.3333, 0.5566], ["C", 0.0, 0.6667, 0.5566], ["C", 0.0, 0.1667, 0.5566], ["Si", 0.1667, 0.5, 0.5132], ["Si", 0.3333, 0.8333, 0.5132], ["Si", 0.1667, 1.0, 0.5132], ["Si", 0.3333, 0.3333, 0.5132], ["Si", 0.5, 0.6667, 0.5132], ["Si", 0.5, 0.1667, 0.5132], ["Si", 0.6667, 0.5, 0.5132], ["Si", 0.8333, 0.8333, 0.5132], ["Si", 0.6667, 1.0, 0.5132], ["Si", 0.8333, 0.3333, 0.5132], ["Si", 0.0, 0.6667, 0.5132], ["Si", 0.0, 0.1667, 0.5132], ["C", 0.1667, 0.6667, 0.4987], ["C", 0.3333, 0.0, 0.4987], ["C", 0.1667, 0.1667, 0.4987], ["C", 0.3333, 0.5, 0.4987], ["C", 0.5, 0.8333, 0.4987], ["C", 0.5, 0.3333, 0.4987], ["C", 0.6667, 0.6667, 0.4987], ["C", 0.8333, 0.0, 0.4987], ["C", 0.6667, 0.1667, 0.4987], ["C", 0.8333, 0.5, 0.4987], ["C", 0.0, 0.8333, 0.4987], ["C", 0.0, 0.3333, 0.4987], ["Si", 0.1667, 0.6667, 0.4554], ["Si", 0.3333, 0.0, 0.4554], ["Si", 0.1667, 0.1667, 0.4554], ["Si", 0.3333, 0.5, 0.4554], ["Si", 0.5, 0.8333, 0.4554], ["Si", 0.5, 0.3333, 0.4554], ["Si", 0.6667, 0.6667, 0.4554], ["Si", 0.8333, 0.0, 0.4554], ["Si", 0.6667, 0.1667, 0.4554], ["Si", 0.8333, 0.5, 0.4554], ["Si", 0.0, 0.8333, 0.4554], ["Si", 0.0, 0.3333, 0.4554], ["C", 1.0, 0.5, 0.4411], ["C", 0.1667, 0.8333, 0.4411], ["C", 0.0, 0.0, 0.4411], ["C", 0.1667, 0.3333, 0.4411], ["C", 0.3333, 0.6667, 0.4411], ["C", 0.3333, 0.1667, 0.4411], ["C", 0.5, 0.5, 0.4411], ["C", 0.6667, 0.8333, 0.4411], ["C", 0.5, 1.0, 0.4411], ["C", 0.6667, 0.3333, 0.4411], ["C", 0.8333, 0.6667, 0.4411], ["C", 0.8333, 0.1667, 0.4411], ["Si", 1.0, 0.5, 0.3976], ["Si", 0.1667, 0.8333, 0.3976], ["Si", 0.0, 0.0, 0.3976], ["Si", 0.1667, 0.3333, 0.3976], ["Si", 0.3333, 0.6667, 0.3976], ["Si", 0.3333, 0.1667, 0.3976], ["Si", 0.5, 0.5, 0.3976], ["Si", 0.6667, 0.8333, 0.3976], ["Si", 0.5, 1.0, 0.3976], ["Si", 0.6667, 0.3333, 0.3976], ["Si", 0.8333, 0.6667, 0.3976], ["Si", 0.8333, 0.1667, 0.3976], ["C", 0.1667, 0.6667, 0.3832], ["C", 0.3333, 0.0, 0.3832], ["C", 0.1667, 0.1667, 0.3832], ["C", 0.3333, 0.5, 0.3832], ["C", 0.5, 0.8333, 0.3832], ["C", 0.5, 0.3333, 0.3832], ["C", 0.6667, 0.6667, 0.3832], ["C", 0.8333, 0.0, 0.3832], ["C", 0.6667, 0.1667, 0.3832], ["C", 0.8333, 0.5, 0.3832], ["C", 0.0, 0.8333, 0.3832], ["C", 0.0, 0.3333, 0.3832], ["H", 0.1667, 0.6667, 0.3586], ["H", 0.3333, 0.0, 0.3586], ["H", 0.1667, 0.1667, 0.3586], ["H", 0.3333, 0.5, 0.3586], ["H", 0.5, 0.8333, 0.3586], ["H", 0.5, 0.3333, 0.3586], ["H", 0.6667, 0.6667, 0.3586], ["H", 0.8333, 0.0, 0.3586], ["H", 0.6667, 0.1667, 0.3586], ["H", 0.8333, 0.5, 0.3586], ["H", 0.0, 0.8333, 0.3586], ["H", 0.0, 0.3333, 0.3586], ["Si", 0.9987, 0.5064, 0.0003], ["Si", 0.1604, 0.8378, 0.0001], ["Si", 0.9892, 0.9997, 0.9973], ["Si", 0.1669, 0.3365, 0.0073], ["Si", 0.3297, 0.6695, 0.0001], ["Si", 0.3393, 0.1708, 0.997], ["Si", 0.4991, 0.5018, 0.9984], ["Si", 0.6632, 0.8363, 0.001], ["Si", 0.4965, 0.9996, 0.9998], ["Si", 0.664, 0.336, 0.9987], ["Si", 0.8318, 0.6707, 0.9984], ["Si", 0.8285, 0.1695, 0.0004], ["C", 0.1637, 0.6703, 0.0147], ["C", 0.3308, 0.0033, 0.0138], ["C", 0.1657, 0.1667, 0.0111], ["C", 0.3334, 0.5031, 0.0147], ["C", 0.4966, 0.834, 0.015], ["C", 0.498, 0.3357, 0.0137], ["C", 0.6646, 0.6685, 0.0137], ["C", 0.83, 0.0043, 0.0145], ["C", 0.6635, 0.1688, 0.0142], ["C", 0.8316, 0.5028, 0.0137], ["C", 0.9953, 0.838, 0.0143], ["C", 0.9985, 0.337, 0.0137], ["Si", 0.1661, 0.6679, 0.0578], ["Si", 0.3333, 0.001, 0.0573], ["Si", 0.167, 0.1656, 0.0575], ["Si", 0.3342, 0.501, 0.0585], ["Si", 0.4994, 0.8337, 0.0579], ["Si", 0.4999, 0.3334, 0.0572], ["Si", 0.6667, 0.6667, 0.0573], ["Si", 0.8324, 0.0001, 0.0577], ["Si", 0.6656, 0.1666, 0.0575], ["Si", 0.833, 0.5011, 0.0573], ["Si", 0.9987, 0.834, 0.0574], ["Si", 0.9993, 0.3342, 0.0585], ["C", 0.1667, 0.5, 0.0721], ["C", 0.3333, 0.8333, 0.0721], ["C", 0.1667, 1.0, 0.0721], ["C", 0.3333, 0.3333, 0.0721], ["C", 0.5, 0.6667, 0.0721], ["C", 0.5, 0.1667, 0.0721], ["C", 0.6667, 0.5, 0.0721], ["C", 0.8333, 0.8333, 0.0721], ["C", 0.6667, 1.0, 0.0721], ["C", 0.8333, 0.3333, 0.0721], ["C", 0.0, 0.6667, 0.0721], ["C", 0.0, 0.1667, 0.0721], ["Si", 0.1667, 0.5, 0.1155], ["Si", 0.3333, 0.8333, 0.1155], ["Si", 0.1667, 1.0, 0.1155], ["Si", 0.3333, 0.3333, 0.1155], ["Si", 0.5, 0.6667, 0.1155], ["Si", 0.5, 0.1667, 0.1155], ["Si", 0.6667, 0.5, 0.1155], ["Si", 0.8333, 0.8333, 0.1155], ["Si", 0.6667, 1.0, 0.1155], ["Si", 0.8333, 0.3333, 0.1155], ["Si", 0.0, 0.6667, 0.1155], ["Si", 0.0, 0.1667, 0.1155], ["C", 0.1667, 0.6667, 0.13], ["C", 0.3333, 0.0, 0.13], ["C", 0.1667, 0.1667, 0.13], ["C", 0.3333, 0.5, 0.13], ["C", 0.5, 0.8333, 0.13], ["C", 0.5, 0.3333, 0.13], ["C", 0.6667, 0.6667, 0.13], ["C", 0.8333, 0.0, 0.13], ["C", 0.6667, 0.1667, 0.13], ["C", 0.8333, 0.5, 0.13], ["C", 0.0, 0.8333, 0.13], ["C", 0.0, 0.3333, 0.13], ["Si", 0.1667, 0.6667, 0.1733], ["Si", 0.3333, 0.0, 0.1733], ["Si", 0.1667, 0.1667, 0.1733], ["Si", 0.3333, 0.5, 0.1733], ["Si", 0.5, 0.8333, 0.1733], ["Si", 0.5, 0.3333, 0.1733], ["Si", 0.6667, 0.6667, 0.1733], ["Si", 0.8333, 0.0, 0.1733], ["Si", 0.6667, 0.1667, 0.1733], ["Si", 0.8333, 0.5, 0.1733], ["Si", 0.0, 0.8333, 0.1733], ["Si", 0.0, 0.3333, 0.1733], ["C", 1.0, 0.5, 0.1876], ["C", 0.1667, 0.8333, 0.1876], ["C", 0.0, 0.0, 0.1876], ["C", 0.1667, 0.3333, 0.1876], ["C", 0.3333, 0.6667, 0.1876], ["C", 0.3333, 0.1667, 0.1876], ["C", 0.5, 0.5, 0.1876], ["C", 0.6667, 0.8333, 0.1876], ["C", 0.5, 1.0, 0.1876], ["C", 0.6667, 0.3333, 0.1876], ["C", 0.8333, 0.6667, 0.1876], ["C", 0.8333, 0.1667, 0.1876], ["Si", 1.0, 0.5, 0.2311], ["Si", 0.1667, 0.8333, 0.2311], ["Si", 0.0, 0.0, 0.2311], ["Si", 0.1667, 0.3333, 0.2311], ["Si", 0.3333, 0.6667, 0.2311], ["Si", 0.3333, 0.1667, 0.2311], ["Si", 0.5, 0.5, 0.2311], ["Si", 0.6667, 0.8333, 0.2311], ["Si", 0.5, 1.0, 0.2311], ["Si", 0.6667, 0.3333, 0.2311], ["Si", 0.8333, 0.6667, 0.2311], ["Si", 0.8333, 0.1667, 0.2311], ["C", 0.1667, 0.6667, 0.2455], ["C", 0.3333, 0.0, 0.2455], ["C", 0.1667, 0.1667, 0.2455], ["C", 0.3333, 0.5, 0.2455], ["C", 0.5, 0.8333, 0.2455], ["C", 0.5, 0.3333, 0.2455], ["C", 0.6667, 0.6667, 0.2455], ["C", 0.8333, 0.0, 0.2455], ["C", 0.6667, 0.1667, 0.2455], ["C", 0.8333, 0.5, 0.2455], ["C", 0.0, 0.8333, 0.2455], ["C", 0.0, 0.3333, 0.2455], ["H", 0.1667, 0.6667, 0.2701], ["H", 0.3333, 0.0, 0.2701], ["H", 0.1667, 0.1667, 0.2701], ["H", 0.3333, 0.5, 0.2701], ["H", 0.5, 0.8333, 0.2701], ["H", 0.5, 0.3333, 0.2701], ["H", 0.6667, 0.6667, 0.2701], ["H", 0.8333, 0.0, 0.2701], ["H", 0.6667, 0.1667, 0.2701], ["H", 0.8333, 0.5, 0.2701], ["H", 0.0, 0.8333, 0.2701], ["H", 0.0, 0.3333, 0.2701], ["Hf", 0.826, 0.353, 0.9329], ["Hf", 0.6415, 0.1684, 0.8719], ["O", 0.6672, 0.319, 0.6668], ["O", 0.3132, 0.4717, 0.7294], ["Hf", 0.8074, 0.0185, 0.9314], ["O", 0.4986, 0.5001, 0.6663], ["O", 0.83, 0.3502, 0.8455], ["O", 0.3095, 0.6304, 0.7764], ["Hf", 0.3428, 0.991, 0.933], ["Hf", 0.8346, 0.3375, 0.6955], ["Hf", 0.5157, 0.8466, 0.8247], ["O", 0.3265, 0.8256, 0.8458], ["Hf", 0.6927, 0.5067, 0.7507], ["Al", 0.1581, 0.0032, 0.6894], ["Hf", 0.1251, 0.4403, 0.7596], ["N", 0.8108, 0.1868, 0.9024], ["N", 0.6854, 0.0313, 0.8398], ["O", 0.9882, 0.6448, 0.8349], ["Hf", 0.4044, 0.8329, 0.6988], ["O", 0.8554, 0.516, 0.7213], ["O", 0.1926, 0.2919, 0.7803], ["O", 0.657, 0.8437, 0.963], ["O", 0.0304, 0.1853, 0.8427], ["O", 0.666, 0.5072, 0.8394], ["Hf", 0.1643, 0.0962, 0.7659], ["O", 0.3692, 0.2883, 0.8938], ["O", 0.14, 0.9858, 0.8424], ["N", 0.526, 0.6727, 0.8473], ["O", 0.9123, 0.9667, 0.8972], ["N", 0.6873, 0.3667, 0.899], ["N", 0.6651, 0.3397, 0.9598], ["O", 0.1911, 0.4771, 0.8487], ["Hf", 0.2075, 0.6564, 0.8755], ["O", 0.9951, 0.5084, 0.6669], ["N", 0.9917, 0.337, 0.7976], ["N", 0.6796, 0.3363, 0.7829], ["O", 0.4987, 0.0049, 0.6673], ["N", 0.4936, 0.5049, 0.9594], ["O", 0.125, 0.2803, 0.8983], ["Hf", 0.9763, 0.8172, 0.811], ["Hf", 0.5681, 0.1195, 0.7644], ["Hf", 0.7637, 0.9098, 0.7562], ["Hf", 0.005, 0.1817, 0.6939], ["N", 0.1578, 0.8991, 0.7833], ["N", 0.3888, 0.9982, 0.7287], ["O", 0.7309, 0.0721, 0.7715], ["Hf", 0.7204, 0.7704, 0.8788], ["N", 0.0031, 0.5065, 0.8951], ["O", 0.009, 0.0047, 0.6665], ["O", 0.3457, 0.6861, 0.6659], ["Hf", 0.9844, 0.8458, 0.9335], ["O", 0.9951, 0.3296, 0.7229], ["O", 0.6334, 0.8528, 0.9076], ["Hf", 0.8015, 0.8008, 0.6939], ["N", 0.1511, 0.8307, 0.9605], ["O", 0.3339, 0.6004, 0.8996], ["O", 0.5687, 0.5719, 0.9017], ["Hf", 0.8639, 0.1179, 0.8106], ["O", 0.6749, 0.2008, 0.7229], ["Al", 0.639, 0.6491, 0.8164], ["Hf", 0.352, 0.3643, 0.6949], ["N", 0.9637, 0.9953, 0.9583], ["N", 0.8538, 0.6765, 0.6677], ["O", 0.522, 0.817, 0.7318], ["O", 0.1723, 0.9969, 0.9097], ["N", 0.5386, 0.5089, 0.7836], ["O", 0.173, 0.1448, 0.7198], ["Hf", 0.893, 0.4689, 0.8026], ["O", 0.6718, 0.8318, 0.666], ["N", 0.4348, 0.9341, 0.7907], ["N", 0.1781, 0.3272, 0.6684], ["O", 0.3271, 0.3372, 0.8351], ["O", 0.2386, 0.7791, 0.9117], ["Hf", 0.9892, 0.3189, 0.8762], ["O", 0.4767, 0.0556, 0.8984], ["O", 0.6154, 0.7833, 0.7907], ["O", 0.8324, 0.1838, 0.9624], ["Hf", 0.1571, 0.1264, 0.8799], ["N", 0.8526, 0.1891, 0.6681], ["Hf", 0.4764, 0.6244, 0.7547], ["O", 0.0249, 0.8576, 0.7137], ["Hf", 0.0141, 0.6781, 0.6958], ["O", 0.2061, 0.7084, 0.7186], ["O", 0.8419, 0.6402, 0.785], ["O", 0.8597, 0.9945, 0.717], ["Hf", 0.3182, 0.9947, 0.8214], ["O", 0.8635, 0.7059, 0.8952], ["Hf", 0.4889, 0.6733, 0.9367], ["Hf", 0.527, 0.3703, 0.9296], ["O", 0.0052, 0.5098, 0.9613], ["O", 0.8422, 0.6807, 0.961], ["Hf", 0.2563, 0.7972, 0.7628], ["O", 0.5149, 0.345, 0.7218], ["N", 0.6912, 0.6951, 0.7336], ["O", 0.3682, 0.163, 0.786], ["O", 0.3586, 0.1732, 0.9584], ["Al", 0.1677, 0.3382, 0.8197], ["Hf", 0.514, 0.3413, 0.8117], ["Hf", 0.3888, 0.4813, 0.8722], ["O", 0.0568, 0.5839, 0.7706], ["Al", 0.1675, 0.6727, 0.9464], ["O", 0.4913, 0.1711, 0.8399], ["Hf", 0.834, 0.5279, 0.872], ["Hf", 0.4934, 0.1657, 0.6978], ["N", 0.3199, 0.6609, 0.9614], ["O", 0.4885, 0.9933, 0.9625], ["N", 0.9441, 0.9914, 0.7844], ["O", 0.1742, 0.8536, 0.6668], ["O", 0.805, 0.7978, 0.8352], ["N", 0.3287, 0.161, 0.6704]]}, "structure_after_r2scan": {"lattice_angstrom": [[9.228, 5.328, 0.0], [-9.228, 5.328, 0.0], [0.0, 0.0, 43.588]], "sites_fractional": [["Si", 0.0014, 0.4989, 0.6284], ["Si", 0.1695, 0.8352, 0.628], ["Si", 0.0023, 0.9989, 0.6273], ["Si", 0.1703, 0.3322, 0.6299], ["Si", 0.3357, 0.6659, 0.6286], ["Si", 0.3338, 0.1643, 0.63], ["Si", 0.5022, 0.5004, 0.629], ["Si", 0.6673, 0.8311, 0.6286], ["Si", 0.5022, 0.9984, 0.6286], ["Si", 0.6678, 0.3298, 0.6288], ["Si", 0.8364, 0.6645, 0.6291], ["Si", 0.8376, 0.1678, 0.6293], ["C", 0.1679, 0.6668, 0.6149], ["C", 0.3364, 0.0001, 0.6145], ["C", 0.1689, 0.1653, 0.6143], ["C", 0.3352, 0.4996, 0.6145], ["C", 0.502, 0.8331, 0.6143], ["C", 0.5012, 0.3317, 0.6154], ["C", 0.669, 0.6655, 0.6145], ["C", 0.8349, 0.9992, 0.6147], ["C", 0.6684, 0.1644, 0.6146], ["C", 0.8336, 0.4967, 0.6145], ["C", 0.0023, 0.8328, 0.6138], ["C", 0.004, 0.3343, 0.6146], ["Si", 0.1666, 0.6665, 0.5711], ["Si", 0.3338, 0.0003, 0.5711], ["Si", 0.1673, 0.1665, 0.5711], ["Si", 0.3334, 0.4998, 0.5713], ["Si", 0.5005, 0.8334, 0.571], ["Si", 0.4999, 0.3327, 0.5715], ["Si", 0.6669, 0.6662, 0.5712], ["Si", 0.8335, 0.9999, 0.5711], ["Si", 0.667, 0.1661, 0.5711], ["Si", 0.8329, 0.4991, 0.5711], ["Si", 0.0003, 0.8332, 0.5708], ["Si", 0.0009, 0.3336, 0.5713], ["C", 0.1667, 0.5, 0.5566], ["C", 0.3333, 0.8333, 0.5566], ["C", 0.1667, 1.0, 0.5566], ["C", 0.3333, 0.3333, 0.5566], ["C", 0.5, 0.6667, 0.5566], ["C", 0.5, 0.1667, 0.5566], ["C", 0.6667, 0.5, 0.5566], ["C", 0.8333, 0.8333, 0.5566], ["C", 0.6667, 1.0, 0.5566], ["C", 0.8333, 0.3333, 0.5566], ["C", 0.0, 0.6667, 0.5566], ["C", 0.0, 0.1667, 0.5566], ["Si", 0.1667, 0.5, 0.5132], ["Si", 0.3333, 0.8333, 0.5132], ["Si", 0.1667, 1.0, 0.5132], ["Si", 0.3333, 0.3333, 0.5132], ["Si", 0.5, 0.6667, 0.5132], ["Si", 0.5, 0.1667, 0.5132], ["Si", 0.6667, 0.5, 0.5132], ["Si", 0.8333, 0.8333, 0.5132], ["Si", 0.6667, 1.0, 0.5132], ["Si", 0.8333, 0.3333, 0.5132], ["Si", 0.0, 0.6667, 0.5132], ["Si", 0.0, 0.1667, 0.5132], ["C", 0.1667, 0.6667, 0.4987], ["C", 0.3333, 0.0, 0.4987], ["C", 0.1667, 0.1667, 0.4987], ["C", 0.3333, 0.5, 0.4987], ["C", 0.5, 0.8333, 0.4987], ["C", 0.5, 0.3333, 0.4987], ["C", 0.6667, 0.6667, 0.4987], ["C", 0.8333, 0.0, 0.4987], ["C", 0.6667, 0.1667, 0.4987], ["C", 0.8333, 0.5, 0.4987], ["C", 0.0, 0.8333, 0.4987], ["C", 0.0, 0.3333, 0.4987], ["Si", 0.1667, 0.6667, 0.4554], ["Si", 0.3333, 0.0, 0.4554], ["Si", 0.1667, 0.1667, 0.4554], ["Si", 0.3333, 0.5, 0.4554], ["Si", 0.5, 0.8333, 0.4554], ["Si", 0.5, 0.3333, 0.4554], ["Si", 0.6667, 0.6667, 0.4554], ["Si", 0.8333, 0.0, 0.4554], ["Si", 0.6667, 0.1667, 0.4554], ["Si", 0.8333, 0.5, 0.4554], ["Si", 0.0, 0.8333, 0.4554], ["Si", 0.0, 0.3333, 0.4554], ["C", 1.0, 0.5, 0.4411], ["C", 0.1667, 0.8333, 0.4411], ["C", 0.0, 0.0, 0.4411], ["C", 0.1667, 0.3333, 0.4411], ["C", 0.3333, 0.6667, 0.4411], ["C", 0.3333, 0.1667, 0.4411], ["C", 0.5, 0.5, 0.4411], ["C", 0.6667, 0.8333, 0.4411], ["C", 0.5, 1.0, 0.4411], ["C", 0.6667, 0.3333, 0.4411], ["C", 0.8333, 0.6667, 0.4411], ["C", 0.8333, 0.1667, 0.4411], ["Si", 1.0, 0.5, 0.3976], ["Si", 0.1667, 0.8333, 0.3976], ["Si", 0.0, 0.0, 0.3976], ["Si", 0.1667, 0.3333, 0.3976], ["Si", 0.3333, 0.6667, 0.3976], ["Si", 0.3333, 0.1667, 0.3976], ["Si", 0.5, 0.5, 0.3976], ["Si", 0.6667, 0.8333, 0.3976], ["Si", 0.5, 1.0, 0.3976], ["Si", 0.6667, 0.3333, 0.3976], ["Si", 0.8333, 0.6667, 0.3976], ["Si", 0.8333, 0.1667, 0.3976], ["C", 0.1667, 0.6667, 0.3832], ["C", 0.3333, 0.0, 0.3832], ["C", 0.1667, 0.1667, 0.3832], ["C", 0.3333, 0.5, 0.3832], ["C", 0.5, 0.8333, 0.3832], ["C", 0.5, 0.3333, 0.3832], ["C", 0.6667, 0.6667, 0.3832], ["C", 0.8333, 0.0, 0.3832], ["C", 0.6667, 0.1667, 0.3832], ["C", 0.8333, 0.5, 0.3832], ["C", 0.0, 0.8333, 0.3832], ["C", 0.0, 0.3333, 0.3832], ["H", 0.1667, 0.6667, 0.3586], ["H", 0.3333, 0.0, 0.3586], ["H", 0.1667, 0.1667, 0.3586], ["H", 0.3333, 0.5, 0.3586], ["H", 0.5, 0.8333, 0.3586], ["H", 0.5, 0.3333, 0.3586], ["H", 0.6667, 0.6667, 0.3586], ["H", 0.8333, 0.0, 0.3586], ["H", 0.6667, 0.1667, 0.3586], ["H", 0.8333, 0.5, 0.3586], ["H", 0.0, 0.8333, 0.3586], ["H", 0.0, 0.3333, 0.3586], ["Si", 0.9982, 0.503, 0.0005], ["Si", 0.1609, 0.8344, 0.9997], ["Si", 0.9893, 0.9965, 0.9971], ["Si", 0.167, 0.3344, 0.0068], ["Si", 0.3293, 0.6668, 0.0], ["Si", 0.3398, 0.1682, 0.997], ["Si", 0.4987, 0.4987, 0.9987], ["Si", 0.662, 0.8325, 0.0011], ["Si", 0.4968, 0.9976, 0.9998], ["Si", 0.6656, 0.3342, 0.9989], ["Si", 0.8326, 0.6685, 0.9985], ["Si", 0.8279, 0.1653, 0.0006], ["C", 0.1635, 0.6675, 0.0147], ["C", 0.3308, 0.0007, 0.0138], ["C", 0.166, 0.1648, 0.0109], ["C", 0.333, 0.5008, 0.0149], ["C", 0.4963, 0.8319, 0.0151], ["C", 0.4985, 0.3332, 0.0139], ["C", 0.665, 0.6662, 0.0138], ["C", 0.8296, 0.0008, 0.0145], ["C", 0.6637, 0.1664, 0.0144], ["C", 0.8323, 0.5011, 0.014], ["C", 0.9964, 0.8357, 0.0142], ["C", 0.9982, 0.3339, 0.0139], ["Si", 0.166, 0.6674, 0.0577], ["Si", 0.3331, 0.0005, 0.0572], ["Si", 0.167, 0.1655, 0.0574], ["Si", 0.3341, 0.5006, 0.0584], ["Si", 0.4992, 0.8333, 0.0578], ["Si", 0.5, 0.3329, 0.0571], ["Si", 0.6668, 0.6662, 0.0572], ["Si", 0.8321, 0.9993, 0.0576], ["Si", 0.6655, 0.166, 0.0575], ["Si", 0.8332, 0.5009, 0.0573], ["Si", 0.9988, 0.8336, 0.0572], ["Si", 0.9993, 0.3337, 0.0584], ["C", 0.1667, 0.5, 0.0721], ["C", 0.3333, 0.8333, 0.0721], ["C", 0.1667, 1.0, 0.0721], ["C", 0.3333, 0.3333, 0.0721], ["C", 0.5, 0.6667, 0.0721], ["C", 0.5, 0.1667, 0.0721], ["C", 0.6667, 0.5, 0.0721], ["C", 0.8333, 0.8333, 0.0721], ["C", 0.6667, 1.0, 0.0721], ["C", 0.8333, 0.3333, 0.0721], ["C", 0.0, 0.6667, 0.0721], ["C", 0.0, 0.1667, 0.0721], ["Si", 0.1667, 0.5, 0.1155], ["Si", 0.3333, 0.8333, 0.1155], ["Si", 0.1667, 1.0, 0.1155], ["Si", 0.3333, 0.3333, 0.1155], ["Si", 0.5, 0.6667, 0.1155], ["Si", 0.5, 0.1667, 0.1155], ["Si", 0.6667, 0.5, 0.1155], ["Si", 0.8333, 0.8333, 0.1155], ["Si", 0.6667, 1.0, 0.1155], ["Si", 0.8333, 0.3333, 0.1155], ["Si", 0.0, 0.6667, 0.1155], ["Si", 0.0, 0.1667, 0.1155], ["C", 0.1667, 0.6667, 0.13], ["C", 0.3333, 0.0, 0.13], ["C", 0.1667, 0.1667, 0.13], ["C", 0.3333, 0.5, 0.13], ["C", 0.5, 0.8333, 0.13], ["C", 0.5, 0.3333, 0.13], ["C", 0.6667, 0.6667, 0.13], ["C", 0.8333, 0.0, 0.13], ["C", 0.6667, 0.1667, 0.13], ["C", 0.8333, 0.5, 0.13], ["C", 0.0, 0.8333, 0.13], ["C", 0.0, 0.3333, 0.13], ["Si", 0.1667, 0.6667, 0.1733], ["Si", 0.3333, 0.0, 0.1733], ["Si", 0.1667, 0.1667, 0.1733], ["Si", 0.3333, 0.5, 0.1733], ["Si", 0.5, 0.8333, 0.1733], ["Si", 0.5, 0.3333, 0.1733], ["Si", 0.6667, 0.6667, 0.1733], ["Si", 0.8333, 0.0, 0.1733], ["Si", 0.6667, 0.1667, 0.1733], ["Si", 0.8333, 0.5, 0.1733], ["Si", 0.0, 0.8333, 0.1733], ["Si", 0.0, 0.3333, 0.1733], ["C", 1.0, 0.5, 0.1876], ["C", 0.1667, 0.8333, 0.1876], ["C", 0.0, 0.0, 0.1876], ["C", 0.1667, 0.3333, 0.1876], ["C", 0.3333, 0.6667, 0.1876], ["C", 0.3333, 0.1667, 0.1876], ["C", 0.5, 0.5, 0.1876], ["C", 0.6667, 0.8333, 0.1876], ["C", 0.5, 1.0, 0.1876], ["C", 0.6667, 0.3333, 0.1876], ["C", 0.8333, 0.6667, 0.1876], ["C", 0.8333, 0.1667, 0.1876], ["Si", 1.0, 0.5, 0.2311], ["Si", 0.1667, 0.8333, 0.2311], ["Si", 0.0, 0.0, 0.2311], ["Si", 0.1667, 0.3333, 0.2311], ["Si", 0.3333, 0.6667, 0.2311], ["Si", 0.3333, 0.1667, 0.2311], ["Si", 0.5, 0.5, 0.2311], ["Si", 0.6667, 0.8333, 0.2311], ["Si", 0.5, 1.0, 0.2311], ["Si", 0.6667, 0.3333, 0.2311], ["Si", 0.8333, 0.6667, 0.2311], ["Si", 0.8333, 0.1667, 0.2311], ["C", 0.1667, 0.6667, 0.2455], ["C", 0.3333, 0.0, 0.2455], ["C", 0.1667, 0.1667, 0.2455], ["C", 0.3333, 0.5, 0.2455], ["C", 0.5, 0.8333, 0.2455], ["C", 0.5, 0.3333, 0.2455], ["C", 0.6667, 0.6667, 0.2455], ["C", 0.8333, 0.0, 0.2455], ["C", 0.6667, 0.1667, 0.2455], ["C", 0.8333, 0.5, 0.2455], ["C", 0.0, 0.8333, 0.2455], ["C", 0.0, 0.3333, 0.2455], ["H", 0.1667, 0.6667, 0.2701], ["H", 0.3333, 0.0, 0.2701], ["H", 0.1667, 0.1667, 0.2701], ["H", 0.3333, 0.5, 0.2701], ["H", 0.5, 0.8333, 0.2701], ["H", 0.5, 0.3333, 0.2701], ["H", 0.6667, 0.6667, 0.2701], ["H", 0.8333, 0.0, 0.2701], ["H", 0.6667, 0.1667, 0.2701], ["H", 0.8333, 0.5, 0.2701], ["H", 0.0, 0.8333, 0.2701], ["H", 0.0, 0.3333, 0.2701], ["Hf", 0.8284, 0.3406, 0.9332], ["Hf", 0.6402, 0.1505, 0.8727], ["O", 0.6684, 0.3125, 0.6671], ["O", 0.3125, 0.4562, 0.7304], ["Hf", 0.8016, 0.0036, 0.9316], ["O", 0.4975, 0.4951, 0.6666], ["O", 0.8324, 0.3326, 0.846], ["O", 0.3093, 0.6134, 0.7774], ["Hf", 0.3402, 0.9811, 0.9327], ["Hf", 0.8354, 0.3306, 0.6955], ["Hf", 0.5169, 0.8286, 0.825], ["O", 0.3296, 0.8105, 0.8457], ["Hf", 0.6944, 0.4936, 0.7508], ["Al", 0.1564, 0.9957, 0.6889], ["Hf", 0.1248, 0.4224, 0.7599], ["N", 0.8146, 0.1729, 0.903], ["N", 0.6864, 0.0127, 0.8405], ["O", 0.9954, 0.6283, 0.8358], ["Hf", 0.4077, 0.8228, 0.6986], ["O", 0.8585, 0.5081, 0.7214], ["O", 0.1933, 0.2731, 0.7809], ["O", 0.6514, 0.8345, 0.9633], ["O", 0.0297, 0.1663, 0.8429], ["O", 0.6695, 0.4898, 0.8397], ["Hf", 0.1666, 0.0787, 0.7655], ["O", 0.3815, 0.2778, 0.8942], ["O", 0.1434, 0.9662, 0.8426], ["N", 0.5249, 0.6522, 0.8473], ["O", 0.9016, 0.9433, 0.8989], ["N", 0.6873, 0.3486, 0.8994], ["N", 0.6709, 0.3387, 0.9602], ["O", 0.1904, 0.4631, 0.8483], ["Hf", 0.2024, 0.6415, 0.8747], ["O", 0.9948, 0.5032, 0.6668], ["N", 0.9929, 0.3203, 0.7982], ["N", 0.6804, 0.3194, 0.7833], ["O", 0.4976, 0.9973, 0.6674], ["N", 0.4914, 0.4992, 0.9598], ["O", 0.1412, 0.2753, 0.896], ["Hf", 0.9795, 0.8005, 0.8118], ["Hf", 0.5724, 0.1031, 0.764], ["Hf", 0.7687, 0.8932, 0.757], ["Hf", 0.0021, 0.1706, 0.6942], ["N", 0.1596, 0.8809, 0.7835], ["N", 0.3913, 0.9874, 0.729], ["O", 0.7347, 0.0558, 0.7718], ["Hf", 0.7193, 0.7545, 0.8792], ["N", 0.0019, 0.4874, 0.896], ["O", 0.0065, 0.9971, 0.6664], ["O", 0.3428, 0.6773, 0.6657], ["Hf", 0.9845, 0.8398, 0.9325], ["O", 0.9931, 0.317, 0.7232], ["O", 0.6282, 0.8374, 0.9073], ["Hf", 0.7958, 0.7909, 0.6934], ["N", 0.1524, 0.8248, 0.9602], ["O", 0.3318, 0.5902, 0.8994], ["O", 0.5669, 0.5592, 0.9024], ["Hf", 0.8647, 0.1003, 0.811], ["O", 0.6762, 0.1917, 0.7226], ["Al", 0.6415, 0.6316, 0.8169], ["Hf", 0.3514, 0.3554, 0.6947], ["N", 0.9627, 0.9875, 0.9583], ["N", 0.854, 0.6712, 0.6678], ["O", 0.5169, 0.7997, 0.7323], ["O", 0.175, 0.9942, 0.9096], ["N", 0.54, 0.4932, 0.7843], ["O", 0.1739, 0.1355, 0.7197], ["Hf", 0.896, 0.4533, 0.8032], ["O", 0.6671, 0.8263, 0.6663], ["N", 0.4383, 0.9181, 0.7906], ["N", 0.1769, 0.3182, 0.6688], ["O", 0.3178, 0.3091, 0.8377], ["O", 0.2293, 0.7662, 0.9107], ["Hf", 0.9892, 0.3006, 0.876], ["O", 0.4765, 0.0309, 0.8986], ["O", 0.6186, 0.7677, 0.7912], ["O", 0.8321, 0.1752, 0.9628], ["Hf", 0.1796, 0.1263, 0.8774], ["N", 0.8534, 0.1813, 0.6683], ["Hf", 0.4756, 0.6087, 0.7556], ["O", 0.0254, 0.8507, 0.7139], ["Hf", 0.0149, 0.6721, 0.6959], ["O", 0.2072, 0.7003, 0.7178], ["O", 0.8442, 0.6237, 0.7858], ["O", 0.8573, 0.982, 0.7175], ["Hf", 0.3217, 0.978, 0.8211], ["O", 0.8621, 0.6876, 0.8955], ["Hf", 0.4843, 0.6641, 0.9364], ["Hf", 0.5314, 0.3657, 0.9306], ["O", 0.0043, 0.5033, 0.9617], ["O", 0.8439, 0.6784, 0.9612], ["Hf", 0.2589, 0.7815, 0.7625], ["O", 0.5163, 0.3361, 0.7219], ["N", 0.6923, 0.6817, 0.7338], ["O", 0.3681, 0.1475, 0.7868], ["O", 0.3615, 0.1692, 0.9586], ["Al", 0.1664, 0.3205, 0.8199], ["Hf", 0.5175, 0.3244, 0.8117], ["Hf", 0.3856, 0.4667, 0.873], ["O", 0.0561, 0.5644, 0.7704], ["Al", 0.1642, 0.6637, 0.9457], ["O", 0.4922, 0.1539, 0.8405], ["Hf", 0.8335, 0.5102, 0.8725], ["Hf", 0.4931, 0.1562, 0.6979], ["N", 0.319, 0.6568, 0.9613], ["O", 0.4881, 0.991, 0.9627], ["N", 0.9489, 0.9748, 0.7851], ["O", 0.172, 0.8474, 0.6666], ["O", 0.806, 0.7799, 0.8356], ["N", 0.3292, 0.1545, 0.6705]]}, "definitions": "The barrier for holes is the channel's valence edge less the insulator's, and that for electrons is the insulator's conduction edge less the channel's. By our own rule, the glass's valence edge passes over one filled level for every 20 anions, which in oxides usually puts it 0.2 to 0.7 eV under the highest, and with nitrogen can put it further. Its conduction edge passes over up to as many empty levels that are spread over fewer than ten atoms.", "run_times": ["r²SCAN and HSE06 on the channel's crystal (8 atoms): 8 s on 16 vCPUs (Intel Xeon).", "melt, quench and vibrations of the glass with PET-MAD, 6 runs (105 atoms): 884 to 3,028 s each on 4 vCPUs (AMD EPYC, Intel Xeon).", "r²SCAN relaxation of the glass in the DFT code, 6 runs (105 atoms): 165 to 512 s each on 16 vCPUs (AMD EPYC, Intel Xeon).", "levels of the glass in the DFT code, once with HSE06 and twice with dielectric-dependent PBE0, 6 runs (105 atoms): 536 to 952 s each on 16 vCPUs (AMD EPYC, Intel Xeon).", "melt and quench of the insulator on the channel with PET-MAD, 10 runs (278 atoms): 1,070 to 1,965 s each on 16 vCPUs (AMD EPYC, Intel Xeon).", "r²SCAN relaxation of the stack in the DFT code, 10 runs (374 atoms): 221 to 804 s each on 16 vCPUs (AMD EPYC, Intel Xeon)."]}